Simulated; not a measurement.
{"series": "Monolayers with S on the site of an anion beside S on the site of an anion in the same plane of atoms", "what_changes": "the host", "about": "These values are gathered from the members' own records, and the series may have further members that aren't given here. A pair of members is compared in the methods that have both. The methods disagree on it if two put it in opposite orders, each by more than any stated margin, and it's otherwise too close to tell if one is within that margin. Signs are counted likewise. A percentage is null where the mean size is within the margin. Agreement between methods doesn't show that they're right.", "quantities": [{"quantity": "the neutral defect's formation energy, with every element from its own phase, in eV", "methods_and_checks": ["Plane-wave DFT, of single defects or pairs in free-standing monolayers, in cells of 72 to 252 sites at Γ, with no spin–orbit coupling. Each charge's lowest shape and spin was searched for, and charged cells are corrected to a lone defect. HSE06, r²SCAN+rVV10 and rev-vdW-DF2 are relaxed on their own lattices. The screened hybrid, whose exact exchange follows the sheet's screening, is a single point on HSE06's structure. X_Y is X on a site of Y, v a vacancy, ad an adatom and i an interstitial. The levels missed their lab check, by about 15% of the gap against 12 that were measured on substrates, and ordered those no better than chance. HSE06's type of doping was right in 24 of 26 cases. No formation energy was checked against a measurement."], "members": [{"member": "S_Se–S_Se in WSe₂", "HSE06": -0.78, "r²SCAN+rVV10": -0.91, "rev-vdW-DF2": -1.0}, {"member": "S_Se–S_Se in MoSe₂", "HSE06": -0.6, "r²SCAN+rVV10": -0.72, "rev-vdW-DF2": -0.82}, {"member": "S_Te–S_Te in MoTe₂", "HSE06": -1.64, "r²SCAN+rVV10": -1.85, "rev-vdW-DF2": -1.91}], "agreement": {"margin": 0.1, "all methods": {"on_each_member's_sign": {"agree": 3, "disagree": 0}, "on_each_pair's_order": {"agree": 3, "disagree": 0}}, "r²SCAN+rVV10 against HSE06": {"on_each_member's_sign": {"agree": 3, "disagree": 0}, "on_each_pair's_order": {"agree": 3, "disagree": 0}, "mean_difference": -0.153, "mean_absolute_difference_as_percent_of_the_mean_size": 15.2, "mean_absolute_difference_in_changes_between_members_as_percent_of_their_mean_size": 8.7}, "rev-vdW-DF2 against HSE06": {"on_each_member's_sign": {"agree": 3, "disagree": 0}, "on_each_pair's_order": {"agree": 3, "disagree": 0}, "mean_difference": -0.237, "mean_absolute_difference_as_percent_of_the_mean_size": 23.5, "mean_absolute_difference_in_changes_between_members_as_percent_of_their_mean_size": 4.8}}}]}